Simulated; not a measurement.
{"formula": "Zr3Ge", "space_group": "I-4", "property": "relaxed structure and formation energy", "method": {"name": "r²SCAN", "program": "dft", "known_error": "On alloys and other crystals with few anions or none in our tests, it missed measured formation enthalpies by 0.05 eV per atom and volumes by 1.5% on average. Its competing phases and elements may have used one too. Put on one zero, their energies agreed within 0.13 meV per atom in nine of ten, but about one magnetic run in fifty ended in another state."}, "notes": ["A learned potential took the relaxation's first steps, and DFT finished it. No distortion of lower symmetry was looked for, except any that an order of spins or orbitals brings, so the crystal may be unstable against one.", "The hull is built from a list of measured and predicted phases of these elements, in the same method. Most of those were relaxed by a learned potential and then loosely by DFT, which in a few left the potential's cell as it was.", "In our tests the cohesive energies of 22 transition metals missed by 0.4 eV per atom on average, and a compound carries its elements' errors in proportion.", "The states at the Fermi level are averaged over about 0.1 eV.", "A label such as Zr1 counts that element's sites, in the structure's order.", "The formation energy is relative to ω-Zr (lower in r²SCAN than its usual form) and diamond Ge."], "structure": {"cell": {"a": 11.13, "c": 5.467}, "sites": [["Zr", "8g", 0.0292, 0.1384, 0.2291], ["Zr", "8g", 0.0812, 0.6082, 0.019], ["Zr", "8g", 0.1805, 0.7159, 0.4991], ["Ge", "8g", 0.0407, 0.2059, 0.7206]], "relaxed_in": "r²SCAN", "before_relaxation": {"source": "a calculated one from the Alexandria database", "space_group": "I-4", "cell": {"a": 11.148, "c": 5.475}, "sites": [["Zr", "8g", 0.0282, 0.1384, 0.2291], ["Zr", "8g", 0.0807, 0.6081, 0.0196], ["Zr", "8g", 0.1816, 0.7165, 0.4977], ["Ge", "8g", 0.0397, 0.2068, 0.7209]]}}, "values": {"formation_energy_eV_per_atom": -0.58, "energy_above_hull_meV_per_atom": 25, "cohesive_energy_eV_per_atom": 5.82, "band_gap_eV": 0.0, "states_at_fermi_level_per_eV_per_atom": 1.07, "unenhanced_sommerfeld_coefficient_mJ_per_K2_per_mol_of_atoms": 2.53, "density_g_per_cm3": 6.79, "volume_Å3_per_atom": 21.16, "magnetic_order": "none", "dimensions_of_bonding": 3, "is_polar": false, "nearest_neighbours_Å": {"Zr–Ge": 2.78}, "neighbours": {"Zr1": "4 Ge at 2.79 to 2.88 Å and 10 Zr at 3.15 to 3.71 Å", "Zr2": "2 Ge at 2.81 and 2.96 Å and 12 Zr at 3.01 to 3.63 Å", "Zr3": "3 Ge (1 at 2.78, 1 at 2.88 and 1 at 2.98 Å) and 10 Zr at 3.09 to 3.55 Å", "Ge": "9 Zr at 2.78 to 2.98 Å"}, "lowest_mixture_of_other_formulas": [{"formula": "Zr2Ge", "space_group": "I4/mcm", "share_of_atoms": 0.75, "formation_energy_eV_per_atom": -0.806, "structure_is_by_analogy": true}, {"formula": "Zr", "share_of_atoms": 0.25}], "energy_above_that_mixture_meV_per_atom": 25}, "measured": ["Measured on GeZr3 (tP32 (Ti3P), P42/n): band gap 0 eV (a metal, no gap)."], "notes_on_the_results": {"notes": ["Another structure of this formula, one from the Materials Project in space group P4_2/n, lies 17 meV per atom below the crystal. That structure has a formation energy of −0.597 eV per atom and 21.1 Å³ per atom, and is listed with 32 atoms in its primitive cell. On its own mesh of k-points, that structure's gap is zero in r²SCAN. The Materials Project or the COD lists a sample in that space group.", "The relaxed crystal is itself among the listed phases, one built by analogy with a form of Ti₃Ge.", "No lower state came from starting with parallel or opposed spins. The first, coarse run had moments, which died in the relaxation."]}, "run_times": {"relaxation_and_ground_state": ["The learned potential PET-MAD, first guess at the structure, which DFT may not use (16 atoms): 13 s on 4 vCPUs (AMD EPYC).", "r²SCAN single point, 2 runs (16 atoms): 27 s (160 k-points, light settings) and 47 s (24 k-points, spin-polarised) on 4 vCPUs.", "r²SCAN single point, 17 runs: from 22 s to 93 s (both of those: 16 atoms, 160 k-points, spin-polarised, light settings) on 16 vCPUs (AMD EPYC), summing to 16 min.", "r²SCAN relaxation, 2 runs (16 atoms, 160 k-points, spin-polarised, 5 steps): 86 s to 1.8 min each on 16 vCPUs (AMD EPYC).", "r²SCAN single point with band energies (16 atoms, 160 k-points, bands at 101 k-points): 34 s on 16 vCPUs (AMD EPYC).", "Together these used 5.3 vCPU-hours."]}}